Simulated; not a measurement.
{"formula": "ScFeSi", "space_group": "I4/mmm", "property": "Bader charges", "method": {"name": "r²SCAN, with Bader's analysis of the density", "program": "our DFT code", "known_error": "In our tests on over 100 crystals, our DFT code's and VASP's mean charges of an element differed by 0.01 e in the median, and by about 0.3 e at most, in perchlorates, where our DFT code's match a calculation with all the electrons."}, "notes": ["A Bader charge is not an oxidation state: in a salt it's usually smaller, and in an alloy it also counts how the atoms share the space.", "Our own script averages the atoms' charges, and gives any maximum of the density on a bond between two like atoms of a non-metal or metalloid to those atoms.", "Electrons between the atoms, as in an electride, count as an atom's unless the density has a maximum there.", "The remaining notes are on the crystal's structure and ground state.", "r²SCAN puts the magnetic metals Cr, Fe and Co too low in energy beside many of their compounds, so one that has been made can seem unstable, most of all where that element is among its competing phases.", "r²SCAN can give a metal moments that are too large, or that the real one lacks, and can choose the wrong order."], "caution": "The crystal's structure or ground state is in some doubt; see the notes after the results.", "values": {"mean_charges_e": {"Sc": 1.5, "Fe": -0.05, "Si": -1.44}, "mean_basin_volumes_Å3": {"Sc": 11.5, "Fe": 13.2, "Si": 22.7}}, "structure": {"cell": {"a": 3.742, "c": 13.561}, "sites": [["Sc", "4e", 0, 0, 0.1694], ["Fe", "4c", 0, 0.5, 0], ["Si", "4e", 0, 0, 0.3828]], "relaxed_in": "r²SCAN", "starting_structure": "a calculated one from the Alexandria database"}, "ground_state": {"method": "r²SCAN", "program": "our DFT code", "energy_above_hull_meV_per_atom": 39, "magnetic_order": "ferromagnetic"}, "notes_on_the_results": {"notes": ["The remaining notes are on the crystal's structure and ground state.", "The crystal lies 39 meV per atom above another structure of this formula, one from the Materials Project in space group Pnma."]}, "run_times": {"this_property": ["Our DFT code, r²SCAN single point with Bader charges (6 atoms, 1,125 k-points, spin-polarised): 67 s on 4 vCPUs (Intel Xeon)."]}}